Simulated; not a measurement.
{"formula": "CsTa3O6(SeO3)2", "space_group": "P-3m1", "property": "the band gap as a Kohn–Sham gap plus an explicit derivative discontinuity", "method": {"name": "the GLLB-SC potential, starting from the crystal as relaxed in r²SCAN", "program": "GPAW 26.7.0", "run_in": "GLLB-SC", "in_general": "Kuisma and colleagues' potential (2010) models exact exchange, and jumps when an electron is added. It runs self-consistently on the ground state's structure, in any antiferromagnetic order, without spin–orbit coupling. Against measured gaps (Tran and Blaha's list, 2017), at measured cells, ours err by 0.35 eV without bias for 29 common s–p semiconductors. They average 0.8 eV too high for 19 wide-gap insulators, and 0.9 too low for four copper(I) compounds. GPAW gives the levels and the discontinuity, and our own scripts find the band edges. Any check in JDFTx uses pseudopotentials from an atomic solver of our own, since it can't read GPAW's files."}, "values": {"band_gap_in_GLLB-SC_in_eV": 5.1, "excess_of_the_least_direct_gap_over_the_band_gap_in_GLLB-SC_in_eV": 0}, "structure": {"cell": {"a": 5.549, "c": 10.662}, "sites": [["Cs", "1a", 0, 0, 0], ["Ta", "1b", 0, 0, 0.5], ["Ta", "2d", "1/3", "2/3", 0.3016], ["Se", "2d", "1/3", "2/3", 0.7501], ["O", "6i", 0.1658, 0.8342, 0.3918], ["O", "6i", 0.4925, 0.5075, 0.8233]], "relaxed_in": "r²SCAN", "starting_structure": "a measured one from the Crystallography Open Database"}, "notes_on_the_results": {"notes": ["Band gap in GLLB-SC, by GPAW, on the structure that r²SCAN gave: 5.10 eV, direct, at Γ.", "The Kohn–Sham levels lie 3.99 eV apart, and the derivative discontinuity raises the empty ones by 1.11 eV.", "Band gap in r²SCAN itself, by our DFT code in the ground state: 3.16 eV, direct, at Γ."]}, "run_times": {"this_calculation": ["GPAW, GLLB-SC ground state and band-edge search (18 atoms, 48 k-points): 5.9 min on 16 vCPUs (AMD EPYC)."]}}